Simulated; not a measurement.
{"material": "NaTa₀.₇₅Sb₀.₂₅O₃/PbTiO₃ on NaTa₀.₇₅Sb₀.₂₅O₃(001)", "family": "junctions of perovskite oxides", "design": {"substrate": "NaTa0.75Sb0.25O3", "face": "001", "first": "NaTa0.75Sb0.25O3", "second": "PbTiO3"}, "junction": "NaTa₀.₇₅Sb₀.₂₅O₃/PbTiO₃ on NaTa₀.₇₅Sb₀.₂₅O₃(001)", "structure": "perovskite", "substrate": "NaTa₀.₇₅Sb₀.₂₅O₃", "face": "(001)", "method": {"program": "dft", "version": "0.2.0 for most permittivities and relaxations of superlattices", "settings": "PAW at 520 eV. Each layer is relaxed in r²SCAN as a strained bulk crystal. Its band edges are those of a dielectric-dependent hybrid, which is PBE0 with its share of exact exchange set once to the inverse of the layer's electronic permittivity in r²SCAN. r²SCAN adds the shifts from a finer k-mesh and from spin–orbit coupling. The potentials at the atoms of an r²SCAN superlattice line up the two layers, whose middles are held while the interfaces relax, and the barriers are the mean of its two interfaces'."}, "check_against_measurements": {"summary": "The barrier for holes was compared with five measured junctions (Schafranek et al., 2011; Treske et al., 2015; Baniecki et al., 2017; Kim et al., 2019; Hoffmann et al., 2026), which are too few for a verdict. Two of the five are photoemission values that their authors think 0.3 and 0.4 eV too small, and two more junctions were left out since laboratories disagree. Its mean error was 0.58 eV in a value, more than the measured values' mean size of 0.34 eV, and 0.43 eV in a change between two junctions, which beats predicting no change (0.73 eV) only through one of the five. Two barriers calculated as 1.1 eV were measured as 0.16 and 0.30 eV, and one calculated as −0.54 eV as 0.15 eV. HSE06, which hadn't been chosen beforehand, did better on the same five, with 0.37 eV in a value and 0.16 eV in a change. The barrier for electrons did worse than predicting no change, with a mean error of 1.2 eV on six junctions, whose values were derived from valence offsets and gaps, or from tunnelling fits that their authors call underestimates (Kim et al., 2017 and 2019; Cho et al., 2021). Alloys and the gaps are unchecked.", "properties": {"barrier for holes": {"bar": "missed, with too few cases, an error in a change of 0.43 eV, against a bar of 0.35 and 0.73 for predicting no change, and an error in a value of 0.58 eV, against a bar of 0.17", "least_change_taken_as_resolved": "0.75 eV"}}, "failed": {"barrier for electrons": "an error in a change of 0.83 eV, against a bar of 0.13 and 0.27 for predicting no change"}}, "warnings": "An alloy is one small ordered cell, the interfaces are undoped, and the atoms don't vibrate. Whether a layer could be grown, or would relax its strain, separate or take another structure, is untested. Each bulk layer keeps a centre of inversion, so a ferroelectric is calculated unpolarised. The superlattice's free planes can polarise. In five junctions with a titanate, barring their moves in the plane changed the r²SCAN line-up by up to 0.05 eV. Relaxed in the DFT code's r²SCAN, eleven alloys' lattice constants lay from 0.1% below to 0.8% above the interpolated ones, so an alloy's strains can be out by that much. Two B cations in equal amounts are in rock-salt order, whose gap may be far from a random alloy's. The layers share an AO plane at one interface and a BO₂ plane at the other, and the barriers are the mean of the two. Those planes leave no charge even where the cations' valences differ, so any electron gas is left out.", "definitions": "The barrier for electrons is the second layer's conduction edge less the first's, and that for holes is the first's valence edge less the second's. Of the four methods, the last is the result, and the only one that the check against measurements speaks of. The substrate only sets the lattice in the plane. Strain is positive under tension, against a lattice that in an alloy is interpolated linearly between calculated ones.", "barriers_from_the_first_layer_into_the_second_eV": {"r²SCAN": {"electrons": -0.572, "holes": -1.064}, "HSE06": {"electrons": -0.429, "holes": -1.415}, "dielectric-dependent hybrid": {"electrons": -0.771, "holes": -1.801}, "that hybrid with spin–orbit coupling": {"electrons": -0.761, "holes": -1.801}}, "calculated_alignment": "straddling (type I)", "layers": [{"material": "NaTa₀.₇₅Sb₀.₂₅O₃", "is_an_ordered_model_of_an_alloy": true, "strains_along_the_cell_vectors_in_the_plane_percent": [0.0, 0.0], "principal_strains_in_the_plane_percent": [0.0, 0.0], "strain_along_the_growth_percent": 0.16, "mean_bonds_A": {"Ta–O": 1.979, "Sb–O": 1.976}, "mean_B_O_B_angles_degrees": {"in the plane": 156.1, "across the plane": 157.2}, "electronic_permittivity_r2scan": 4.38, "share_of_exact_exchange": 0.228, "orbitals_of_the_edges_r2scan": {"valence": {"O 2p": 0.996}, "conduction": {"O 2p": 0.011, "Ta 5d": 0.984}}, "gap_eV": {"r²SCAN": 3.35, "HSE06": 4.365, "dielectric-dependent hybrid": 4.92, "that hybrid with spin–orbit coupling": 4.882}, "structure_before_relaxing_A": {"symbols": ["O", "O", "O", "O", "O", "O", "O", "O", "O", "O", "O", "O", "Ta", "Ta", "Ta", "Sb", "Na", "Na", "Na", "Na"], "cell": [[5.474, 0.0, 0.0], [0.0, 5.474, 0.0], [0.0, 0.0, 7.742]], "positions": [[1.23165, 1.50535, -0.193535], [3.96865, 1.23165, 0.193535], [1.50535, 4.24235, -0.193535], [4.24235, 3.96865, 0.193535], [0.273721, 0.0, 1.9355], [2.463279, 2.737, 1.9355], [1.23165, 1.50535, 4.064535], [3.96865, 1.23165, 3.677465], [1.50535, 4.24235, 4.064535], [4.24235, 3.96865, 3.677465], [-0.273721, 0.0, 5.8065], [3.010721, 2.737, 5.8065], [0.0, 0.0, 0.0], [2.737, 2.737, 0.0], [0.0, 0.0, 3.871], [2.737, 2.737, 3.871], [2.737, 0.0, 1.9355], [0.0, 2.737, 1.9355], [2.737, 0.0, 5.8065], [0.0, 2.737, 5.8065]]}, "structure_after_relaxing_A": {"symbols": ["O", "O", "O", "O", "O", "O", "O", "O", "O", "O", "O", "O", "Ta", "Ta", "Ta", "Sb", "Na", "Na", "Na", "Na"], "cell": [[5.474, 0.0, 0.0], [0.0, 5.474, 0.0], [-0.000346, 0.007489, 7.754343]], "positions": [[1.14872, 1.594181, 7.490462], [3.886421, 1.152393, 0.270412], [1.587234, 4.329096, 7.483931], [4.324934, 3.887308, 0.26388], [0.373217, 0.072706, 1.939415], [2.343788, 2.823208, 1.941435], [1.161412, 1.580055, 4.164343], [3.89475, 1.167899, 3.588172], [1.578904, 4.31359, 4.166171], [4.312243, 3.901434, 3.59], [5.100438, -0.065217, 5.814928], [3.129867, 2.658281, 5.812907], [0.0, 0.0, 0.0], [2.737, 2.737, 0.0], [-0.000173, 0.003744, 3.877171], [2.736827, 2.740744, 3.877171], [2.753435, -0.136204, 1.937317], [-0.022814, 2.601203, 1.934898], [2.720219, 0.143693, 5.817025], [0.022468, 2.880286, 5.819444]]}}, {"material": "PbTiO₃", "is_an_ordered_model_of_an_alloy": false, "strains_along_the_cell_vectors_in_the_plane_percent": [-1.62, -1.62], "principal_strains_in_the_plane_percent": [-1.62, -1.62], "strain_along_the_growth_percent": 1.62, "mean_bonds_A": {"Ti–O": 1.963}, "mean_B_O_B_angles_degrees": {"in the plane": 168.9, "across the plane": 179.8}, "electronic_permittivity_r2scan": 7.59, "share_of_exact_exchange": 0.132, "orbitals_of_the_edges_r2scan": {"valence": {"O 2p": 0.72, "Pb 6s": 0.277}, "conduction": {"Ti 3d": 0.998}}, "gap_eV": {"r²SCAN": 1.713, "HSE06": 2.521, "dielectric-dependent hybrid": 2.348, "that hybrid with spin–orbit coupling": 2.321}, "structure_before_relaxing_A": {"symbols": ["O", "O", "O", "O", "O", "O", "O", "O", "O", "O", "O", "O", "Ti", "Ti", "Ti", "Ti", "Pb", "Pb", "Pb", "Pb"], "cell": [[5.474, 0.0, 0.0], [0.0, 5.474, 0.0], [0.0, 0.0, 7.946373]], "positions": [[1.23165, 1.50535, -0.198651], [3.96865, 1.23165, 0.198651], [1.50535, 4.24235, -0.198651], [4.24235, 3.96865, 0.198651], [0.273711, 0.0, 1.986593], [2.463289, 2.737, 1.986593], [1.50535, 1.23165, 4.171838], [4.24235, 1.50535, 3.774535], [1.23165, 3.96865, 4.171838], [3.96865, 4.24235, 3.774535], [-0.273711, 0.0, 5.95978], [3.010711, 2.737, 5.95978], [0.0, 0.0, 0.0], [2.737, 2.737, 0.0], [0.0, 0.0, 3.973186], [2.737, 2.737, 3.973186], [2.737, 0.0, 1.986593], [0.0, 2.737, 1.986593], [2.737, 0.0, 5.95978], [0.0, 2.737, 5.95978]]}, "structure_after_relaxing_A": {"symbols": ["O", "O", "O", "O", "O", "O", "O", "O", "O", "O", "O", "O", "Ti", "Ti", "Ti", "Ti", "Pb", "Pb", "Pb", "Pb"], "cell": [[5.474, 0.0, 0.0], [0.0, 5.474, 0.0], [0.0, -0.00106, 7.99651]], "positions": [[1.235615, 1.500333, 7.993889], [3.972615, 1.235606, 0.002621], [1.501385, 4.237333, 7.993889], [4.238385, 3.972606, 0.002621], [0.004169, -0.000265, 1.999127], [2.732831, 2.736735, 1.999127], [1.501385, 1.235076, 4.000875], [4.238385, 1.500864, 3.995634], [1.235615, 3.972076, 4.000875], [3.972615, 4.237864, 3.995634], [5.469831, -0.000795, 5.997382], [2.741169, 2.736205, 5.997382], [-0.0, -0.0, -0.0], [2.737, 2.737, 0.0], [0.0, -0.00053, 3.998255], [2.737, 2.73647, 3.998255], [2.736436, -0.000265, 1.999127], [0.000564, 2.736735, 1.999127], [2.737564, -0.000795, 5.997382], [-0.000564, 2.736205, 5.997382]]}}], "superlattice": {"thicknesses_A": {"NaTa₀.₇₅Sb₀.₂₅O₃": 21.3, "PbTiO₃": 26.0}, "atoms_held": [1, 3, 6, 8, 11, 14, 17, 20, 23, 26, 29, 31, 34, 36, 39, 42, 45, 48, 51, 53, 56, 59, 63, 66, 70, 73, 76, 79, 82, 85, 89, 92, 95, 98, 102, 105, 108, 111, 115, 118], "structure_before_relaxing_A": {"symbols": ["O", "O", "O", "O", "O", "O", "O", "O", "O", "O", "O", "O", "O", "O", "O", "O", "O", "O", "O", "O", "O", "O", "O", "O", "O", "O", "O", "O", "O", "O", "O", "O", "O", "Ta", "Ta", "Ta", "Ta", "Ta", "Ta", "Ta", "Ta", "Sb", "Sb", "Sb", "Na", "Na", "Na", "Na", "Na", "Na", "Na", "Na", "Na", "Na", "Na", "O", "O", "O", "O", "O", "O", "O", "O", "O", "O", "O", "O", "O", "O", "O", "O", "O", "O", "O", "O", "O", "O", "O", "O", "O", "O", "O", "O", "O", "O", "O", "O", "O", "O", "O", "O", "O", "O", "O", "Ti", "Ti", "Ti", "Ti", "Ti", "Ti", "Ti", "Ti", "Ti", "Ti", "Ti", "Ti", "Ti", "Pb", "Pb", "Pb", "Pb", "Pb", "Pb", "Pb", "Pb", "Pb", "Pb", "Pb", "Pb", "Pb"], "cell": [[5.474, 0.0, 0.0], [0.0, 5.474, 0.0], [-0.000952, 0.01715, 47.313101]], "positions": [[1.148114, 1.603842, 47.04922], [1.14872, 1.594181, 7.490462], [1.148374, 1.60167, 15.244805], [3.886075, 1.159882, 8.024755], [3.885729, 1.167371, 15.779098], [1.586628, 4.338757, 47.042689], [1.587234, 4.329096, 7.483931], [1.586888, 4.336585, 15.238274], [4.324588, 3.894797, 8.018223], [4.324242, 3.902286, 15.772566], [0.373217, 0.072706, 1.939415], [0.372871, 0.080195, 9.693758], [0.372525, 0.087684, 17.448101], [2.343788, 2.823208, 1.941435], [2.343442, 2.830697, 9.695778], [2.343096, 2.838186, 17.450121], [1.161412, 1.580055, 4.164343], [1.161066, 1.587544, 11.918686], [1.16072, 1.595033, 19.673029], [3.89475, 1.167899, 3.588172], [3.894404, 1.175388, 11.342515], [3.894058, 1.182877, 19.096858], [1.578904, 4.31359, 4.166171], [1.578558, 4.321079, 11.920514], [1.578212, 4.328568, 19.674857], [4.312243, 3.901434, 3.59], [4.311897, 3.908923, 11.344343], [4.311551, 3.916412, 19.098686], [5.100438, 5.408783, 5.814928], [5.100092, 5.416272, 13.569271], [3.129867, 2.658281, 5.812907], [3.129521, 2.66577, 13.56725], [3.129175, 2.673259, 21.321593], [-0.0, 0.0, 0.0], [5.473654, 0.007489, 7.754343], [5.473308, 0.014978, 15.508686], [2.736654, 2.744489, 7.754343], [2.736308, 2.751978, 15.508686], [5.473827, 0.003744, 3.877171], [5.473481, 0.011233, 11.631514], [5.473135, 0.018722, 19.385857], [2.736827, 2.740744, 3.877171], [2.736481, 2.748233, 11.631514], [2.736135, 2.755722, 19.385857], [2.753435, 5.337796, 1.937317], [2.753089, 5.345285, 9.69166], [2.752743, 5.352774, 17.446003], [5.451186, 2.601203, 1.934898], [5.45084, 2.608692, 9.689241], [5.450494, 2.616181, 17.443584], [2.720219, 0.143693, 5.817025], [2.719873, 0.151182, 13.571368], [0.022468, 2.880286, 5.819444], [0.022122, 2.887775, 13.573787], [0.021776, 2.895264, 21.32813], [1.234664, 1.521723, 23.32095], [1.234664, 1.520663, 31.31746], [1.234664, 1.519603, 39.31397], [3.971663, 1.255936, 23.326192], [3.971664, 1.254876, 31.322702], [3.971663, 1.253816, 39.319212], [3.972615, 1.235606, 0.002621], [1.500434, 4.258723, 23.32095], [1.500433, 4.257663, 31.31746], [1.500434, 4.256603, 39.31397], [4.237434, 3.992936, 23.326192], [4.237434, 3.991876, 31.322702], [4.237434, 3.990816, 39.319212], [4.238385, 3.972606, 0.002621], [0.003218, 0.020065, 25.322698], [0.003218, 0.019005, 33.319208], [0.003218, 0.017945, 41.315718], [2.73188, 2.757065, 25.322698], [2.73188, 2.756005, 33.319208], [2.73188, 2.754945, 41.315718], [1.500434, 1.255406, 27.324446], [1.500434, 1.254346, 35.320956], [1.500434, 1.253286, 43.317466], [4.237434, 1.521194, 27.319205], [4.237434, 1.520134, 35.315715], [4.237434, 1.519074, 43.312225], [1.234664, 3.992406, 27.324446], [1.234664, 3.991346, 35.320956], [1.234664, 3.990286, 43.317466], [3.971663, 4.258194, 27.319205], [3.971663, 4.257134, 35.315715], [3.971663, 4.256074, 43.312225], [5.46888, 0.020595, 21.324443], [5.46888, 0.019535, 29.320953], [5.46888, 0.018475, 37.317463], [5.46888, 0.017415, 45.313973], [2.740218, 2.756535, 29.320953], [2.740218, 2.755475, 37.317463], [2.740218, 2.754415, 45.313973], [5.473048, 0.02033, 23.323571], [5.473048, 0.01927, 31.320081], [5.473048, 0.01821, 39.316591], [2.736048, 2.75733, 23.323571], [2.736048, 2.75627, 31.320081], [2.736048, 2.75521, 39.316591], [2.737, 2.737, 0.0], [5.473049, 0.0198, 27.321826], [5.473049, 0.01874, 35.318336], [5.473049, 0.01768, 43.314846], [2.736048, 2.7568, 27.321826], [2.736048, 2.75574, 35.318336], [2.736048, 2.75468, 43.314846], [2.735484, 0.020065, 25.322698], [2.735484, 0.019005, 33.319208], [2.735484, 0.017945, 41.315718], [-0.000387, 2.757065, 25.322698], [-0.000387, 2.756005, 33.319208], [-0.000387, 2.754945, 41.315718], [2.736612, 0.020595, 21.324443], [2.736613, 0.019535, 29.320953], [2.736612, 0.018475, 37.317463], [2.736612, 0.017415, 45.313973], [5.472484, 2.756535, 29.320953], [5.472484, 2.755475, 37.317463], [5.472485, 2.754415, 45.313973]]}, "structure_after_relaxing_A": {"symbols": ["O", "O", "O", "O", "O", "O", "O", "O", "O", "O", "O", "O", "O", "O", "O", "O", "O", "O", "O", "O", "O", "O", "O", "O", "O", "O", "O", "O", "O", "O", "O", "O", "O", "Ta", "Ta", "Ta", "Ta", "Ta", "Ta", "Ta", "Ta", "Sb", "Sb", "Sb", "Na", "Na", "Na", "Na", "Na", "Na", "Na", "Na", "Na", "Na", "Na", "O", "O", "O", "O", "O", "O", "O", "O", "O", "O", "O", "O", "O", "O", "O", "O", "O", "O", "O", "O", "O", "O", "O", "O", "O", "O", "O", "O", "O", "O", "O", "O", "O", "O", "O", "O", "O", "O", "O", "Ti", "Ti", "Ti", "Ti", "Ti", "Ti", "Ti", "Ti", "Ti", "Ti", "Ti", "Ti", "Ti", "Pb", "Pb", "Pb", "Pb", "Pb", "Pb", "Pb", "Pb", "Pb", "Pb", "Pb", "Pb", "Pb"], "cell": [[5.474, 0.0, 0.0], [0.0, 5.474, 0.0], [-0.000952, 0.01715, 47.313101]], "positions": [[1.204781, 1.583965, 47.142719], [1.14872, 1.594181, 7.490462], [1.13965, 1.60389, 15.239504], [3.886075, 1.159882, 8.024755], [3.864875, 1.147982, 15.752624], [1.559791, 4.301551, 47.153375], [1.587234, 4.329096, 7.483931], [1.586001, 4.336932, 15.259509], [4.324588, 3.894797, 8.018223], [4.330155, 3.890014, 15.770017], [0.324632, 0.074314, 1.952747], [0.372871, 0.080195, 9.693758], [0.326746, 0.123566, 17.44557], [2.392223, 2.798535, 1.95564], [2.343442, 2.830697, 9.695778], [2.374147, 2.794262, 17.444775], [1.157824, 1.571595, 4.170477], [1.161066, 1.587544, 11.918686], [1.110453, 1.6334, 19.646872], [3.87893, 1.137298, 3.615292], [3.894404, 1.175388, 11.342515], [3.852523, 1.15782, 19.159099], [1.585187, 4.30941, 4.159235], [1.578558, 4.321079, 11.920514], [1.578746, 4.348303, 19.527776], [4.333963, 3.872825, 3.610147], [4.311897, 3.908923, 11.344343], [4.29679, 3.919082, 19.131623], [5.094614, 5.399796, 5.823084], [5.100092, 5.416272, 13.569271], [3.129663, 2.654812, 5.819011], [3.129521, 2.66577, 13.56725], [3.00201, 2.732741, 21.335411], [-0.000564, -0.055359, 0.040697], [5.473654, 0.007489, 7.754343], [5.466981, 0.023752, 15.506272], [2.736654, 2.744489, 7.754343], [2.74076, 2.752219, 15.504477], [5.467443, -0.00448, 3.899274], [5.473481, 0.011233, 11.631514], [5.463151, 0.016137, 19.39001], [2.742303, 2.73012, 3.886237], [2.736481, 2.748233, 11.631514], [2.717603, 2.752439, 19.385517], [2.743302, 5.330777, 1.892226], [2.753089, 5.345285, 9.69166], [2.727684, 5.362054, 17.433269], [5.448078, 2.605089, 1.888934], [5.45084, 2.608692, 9.689241], [5.465635, 2.635511, 17.452731], [2.718232, 0.140557, 5.815348], [2.719873, 0.151182, 13.571368], [0.021776, 2.875916, 5.819456], [0.022122, 2.887775, 13.573787], [-0.001061, 2.849208, 21.548631], [1.290916, 1.417991, 23.216464], [1.234664, 1.520663, 31.31746], [1.224818, 1.5597, 39.287282], [4.000802, 1.264936, 23.429904], [3.971664, 1.254876, 31.322702], [3.999307, 1.314334, 39.338079], [3.941291, 1.236907, 0.159347], [1.406924, 4.13737, 23.262665], [1.500433, 4.257663, 31.31746], [1.504498, 4.30195, 39.283438], [4.16053, 4.030664, 23.448281], [4.237434, 3.991876, 31.322702], [4.215424, 4.056116, 39.335609], [4.258982, 3.948516, 0.162004], [0.079685, -0.034276, 25.337767], [0.003218, 0.019005, 33.319208], [0.069575, 0.083245, 41.310284], [2.63115, 2.682828, 25.327219], [2.73188, 2.756005, 33.319208], [2.668738, 2.833469, 41.291625], [1.472042, 1.244377, 27.376761], [1.500434, 1.254346, 35.320956], [1.392973, 1.405729, 43.369022], [4.16698, 1.416617, 27.293208], [4.237434, 1.520134, 35.315715], [4.182544, 1.500126, 43.23783], [1.248967, 3.974165, 27.360212], [1.234664, 3.991346, 35.320956], [1.342805, 4.14945, 43.371222], [4.023284, 4.160617, 27.291725], [3.971663, 4.257134, 35.315715], [4.040329, 4.237574, 43.234719], [5.279168, -0.057334, 21.354645], [5.44174, -0.02676, 29.329836], [5.46888, 0.018475, 37.317463], [5.338531, 0.071099, 45.317518], [2.755798, 2.719117, 29.327389], [2.740218, 2.755475, 37.317463], [2.877642, 2.817109, 45.287056], [5.479202, 0.09952, 23.338712], [5.473048, 0.01927, 31.320081], [5.481074, -0.038245, 39.289343], [2.764176, 2.846047, 23.343174], [2.736048, 2.75627, 31.320081], [2.728086, 2.695154, 39.335903], [2.69611, 2.668737, 0.111906], [5.49658, 0.096081, 27.326142], [5.473049, 0.01874, 35.318336], [5.459631, -0.048403, 43.258633], [2.737159, 2.833103, 27.332191], [2.736048, 2.75574, 35.318336], [2.745757, 2.682193, 43.365289], [2.770666, 0.16644, 25.362818], [2.735484, 0.019005, 33.319208], [2.724783, -0.129582, 41.298403], [0.039893, 2.907859, 25.314981], [-0.000387, 2.756005, 33.319208], [0.008427, 2.622513, 41.298122], [2.738862, 0.109383, 21.539152], [2.760425, 0.104762, 29.33387], [2.736612, 0.018475, 37.317463], [2.724099, -0.102763, 45.258198], [5.478527, 2.843834, 29.327613], [5.472484, 2.755475, 37.317463], [5.459155, 2.655635, 45.255811]]}}, "run_times": ["r²SCAN relaxation of a strained layer in the DFT code, 4 runs (20 atoms): 46 to 91 s each on 16 vCPUs (Intel Xeon).", "r²SCAN bands and permittivity of a strained layer in the DFT code, 2 runs (20 atoms): 75 to 168 s each on 16 vCPUs (AMD EPYC, Intel Xeon).", "r²SCAN, HSE06, dielectric-dependent hybrid and spin–orbit levels of a strained layer in the DFT code, 2 runs (20 atoms): 192 to 203 s each on 16 vCPUs (Intel Xeon).", "r²SCAN relaxation of the superlattice (120 atoms): 570 s on 16 vCPUs (Intel Xeon)."]}